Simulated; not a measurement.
{"formula": "FeAsO4", "space_group": "P2_1/c", "property": "electric field gradients and quadrupole couplings", "method": {"name": "r²SCAN+U (U = 2.5 eV on Fe)", "program": "dft", "known_error": "In our tests on 74 crystals, none a known magnet or with a U, 83 quadrupole couplings lay typically 10% from the measured ones, but small ones can be far off, and in four salts with nearly degenerate d orbitals Fe's Mössbauer splittings were mostly 1.6 to 3 times too large."}, "notes": ["The gradients are for atoms at rest. Vzz is the tensor's principal value of largest size. A coupling is the size of eQVzz/h, for the isotope's tabulated quadrupole moment Q (Stone, IAEA, INDC(NDS)-0833, 2021). A site's number counts its element's sites in the structure's order.", "The gradients are those of the magnetic state, whose order, uneven filling of the orbitals or slight distortion can give a site a gradient or an asymmetry that the structure's symmetry forbids. Where it makes a site's atoms differ, the largest is given. An NQR line leaves out the hyperfine field of that order, which would split it.", "The remaining notes are on the crystal's structure and ground state.", "In our tests on oxides, the gap in r²SCAN with a U missed measured ones by 0.5 eV on average, and was about as often too wide as too narrow.", "r²SCAN+U can choose the wrong magnetic order, or give one to a crystal that really has none."], "caution": "The crystal's structure or ground state is in some doubt; see the notes after the results.", "structure": {"cell": {"a": 5.04, "b": 8.133, "c": 7.991, "beta": 113.24}, "sites": [["Fe", "4e", 0.0895, 0.0398, 0.3252], ["As", "4e", 0.3491, 0.7022, 0.5744], ["O", "4e", 0.1339, 0.6256, 0.0242], ["O", "4e", 0.2353, 0.5781, 0.3923], ["O", "4e", 0.308, 0.2365, 0.3673], ["O", "4e", 0.3268, 0.6038, 0.7524]], "relaxed_in": "r²SCAN+U (U = 2.5 eV on Fe)", "starting_structure": "a measured one from the Crystallography Open Database"}, "values": {"sites": {"Fe": {"Vzz_1e21_V_per_m2": 2.66, "asymmetry": 0.73}, "As": {"Vzz_1e21_V_per_m2": 4.89, "asymmetry": 0.54, "Vzz_axis": "at 64° to its shortest bond (to O)", "isotope": "75As", "quadrupole_coupling_size_MHz": 36.8, "highest_NQR_line_MHz": 19.2}, "O1": {"Vzz_1e21_V_per_m2": 11.8, "asymmetry": 0.64, "isotope": "17O", "quadrupole_coupling_size_MHz": 7.31, "highest_NQR_line_MHz": 2.05}, "O2": {"Vzz_1e21_V_per_m2": 14.0, "asymmetry": 0.23, "isotope": "17O", "quadrupole_coupling_size_MHz": 8.67, "highest_NQR_line_MHz": 2.58}, "O3": {"Vzz_1e21_V_per_m2": 13.9, "asymmetry": 0.2, "isotope": "17O", "quadrupole_coupling_size_MHz": 8.58, "highest_NQR_line_MHz": 2.55}, "O4": {"Vzz_1e21_V_per_m2": 14.1, "asymmetry": 0.14, "isotope": "17O", "quadrupole_coupling_size_MHz": 8.72, "highest_NQR_line_MHz": 2.6}}}, "ground_state": {"method": "r²SCAN+U", "program": "dft", "energy_above_hull_meV_per_atom": 0, "magnetic_order": "antiferromagnetic"}, "notes_on_the_results": {"notes": ["By Löwdin's projections, As's p orbital along the axis of Vzz holds 0.64 electrons, and the two across it 0.65 each on average. These counts move charge from anions to cations, so they compare only between sites with like neighbours, and to about 0.03 electron. In our tests an imbalance of under 0.2 electron followed the gradient poorly.", "The remaining notes are on the crystal's structure and ground state.", "A non-collinear magnetic order, of which none was calculated, is likely to be lower."]}, "run_times": {"this_property": ["r²SCAN+U single point with electric field gradients (24 atoms, 144 k-points, spin-polarised): 67 s on 16 vCPUs (AMD EPYC).", "r²SCAN+U single point (24 atoms, 144 k-points, spin-polarised): 62 s on 16 vCPUs (AMD EPYC).", "Together these used 34 vCPU-minutes."]}}